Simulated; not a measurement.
{"formula": "Ni14RhZn", "space_group": "Amm2", "property": "relaxed structure and formation energy", "method": {"name": "r²SCAN", "program": "dft", "known_error": "On magnetic metals in our tests, it missed measured formation enthalpies by 0.08 eV per atom and volumes by 2% on average. Its competing phases and elements may have used any of our builds. Put on one zero, their energies agreed within 0.13 meV per atom in nine of ten, but about one magnetic run in fifty ended in another state."}, "notes": ["A learned potential took the relaxation's first steps, and DFT finished it. No distortion of lower symmetry was looked for, except any that an order of spins or orbitals brings, so the crystal may be unstable against one.", "The hull is built from a list of measured and predicted phases of these elements, in the same method. Most of those were relaxed by a learned potential and then loosely by DFT, which in a few left the potential's cell as it was.", "In our tests the cohesive energies of 22 transition metals missed by 0.4 eV per atom on average, and a compound carries its elements' errors in proportion.", "The states at the Fermi level are averaged over about 0.1 eV.", "A label such as Ni1 counts that element's sites, in the structure's order.", "The formation energy is relative to ferromagnetic fcc Ni, fcc Rh and hcp Zn.", "Our list of phases has no other structure of this formula, so none was compared.", "r²SCAN can give a metal moments that are too large, or that the real one lacks, and can choose the wrong order."], "values": {"formation_energy_eV_per_atom": -0.004, "energy_above_hull_meV_per_atom": 50, "cohesive_energy_eV_per_atom": 4.51, "band_gap_eV": 0.0, "states_at_fermi_level_per_eV_per_atom": 1.13, "unenhanced_sommerfeld_coefficient_mJ_per_K2_per_mol_of_atoms": 2.67, "density_g_per_cm3": 9.41, "volume_Å3_per_atom": 10.92, "magnetic_order": "ferromagnetic", "kind_of_order_is_decided_in_this_method": true, "net_moment_μB_per_formula_unit": 10.25, "dimensions_of_bonding": 3, "is_polar": true, "nearest_neighbours_Å": {"Ni–Ni": 2.45, "Ni–Rh": 2.48, "Ni–Zn": 2.49}, "neighbours": {"Ni1, Ni2 and Ni5": "12 Ni at 2.45 to 2.50 Å [anticuboctahedron]", "Ni3": "11 Ni at 2.47 to 2.51 Å and 1 Zn at 2.51 Å [cuboctahedron]", "Ni4": "11 Ni at 2.46 to 2.51 Å and 1 Rh at 2.51 Å [cuboctahedron]", "Ni6": "8 Ni at 2.47 to 2.52 Å, 2 Rh at 2.48 and 2.50 Å and 2 Zn at 2.49 and 2.50 Å [anticuboctahedron]", "Ni7": "10 Ni at 2.45 to 2.52 Å, 1 Zn at 2.53 Å and 1 Rh at 2.54 Å [cuboctahedron]", "Rh": "10 Ni at 2.48 to 2.54 Å and 2 Zn at 2.49 Å [anticuboctahedron]", "Zn": "10 Ni at 2.49 to 2.53 Å and 2 Rh at 2.49 Å [anticuboctahedron]"}, "lowest_mixture_of_other_formulas": [{"formula": "Ni", "share_of_atoms": 0.875}, {"formula": "RhZn", "space_group": "Pm-3m", "share_of_atoms": 0.125, "formation_energy_eV_per_atom": -0.436, "structure_is_from": "the Materials Project"}], "energy_above_that_mixture_meV_per_atom": 50}, "structure": {"cell": {"a": 8.141, "b": 4.972, "c": 8.637}, "sites": [["Ni", "2a", 0, 0, 0], ["Ni", "2a", 0, 0, 0.5003], ["Ni", "4c", 0.2476, 0, 0.1659], ["Ni", "4c", 0.2467, 0, 0.665], ["Ni", "4d", 0, 0.2506, 0.2489], ["Ni", "4e", 0.5, 0.2485, 0.5818], ["Ni", "8f", 0.2446, 0.2489, 0.4172], ["Rh", "2b", 0.5, 0, 0.8313], ["Zn", "2b", 0.5, 0, 0.3321]], "relaxed_in": "r²SCAN", "before_relaxation": {"source": "a calculated one from the Alexandria database", "space_group": "Amm2", "cell": {"a": 8.228, "b": 5.032, "c": 8.745}, "sites": [["Ni", "2a", 0, 0, 0], ["Ni", "2a", 0, 0, 0.5], ["Ni", "4c", 0.2474, 0, 0.1649], ["Ni", "4c", 0.2468, 0, 0.6649], ["Ni", "4d", 0, 0.2497, 0.2493], ["Ni", "4e", 0.5, 0.2484, 0.5825], ["Ni", "8f", 0.2441, 0.2497, 0.4172], ["Rh", "2b", 0.5, 0, 0.8324], ["Zn", "2b", 0.5, 0, 0.3325]]}}, "run_times": {"relaxation_and_ground_state": ["The learned potential PET-OMat, first guess at the structure, which DFT may not use (16 atoms): 7 s on 4 vCPUs (AMD EPYC).", "r²SCAN single point, 2 runs (16 atoms): 30 s (180 k-points, light settings) and 42 s (48 k-points, spin-polarised) on 4 vCPUs (Intel Xeon).", "r²SCAN single point, 14 runs (16 atoms): from 20 s to 2.8 min (both of those: 180 k-points, spin-polarised, light settings) on 16 vCPUs (Intel Xeon), summing to 11 min.", "r²SCAN relaxation, 3 runs (16 atoms): from 24 s (256 k-points, 5 steps) to 83 s (1,296 k-points, spin-polarised, 4 steps) on 16 vCPUs, summing to 2.2 min.", "r²SCAN single point with band energies (16 atoms, 1,296 k-points, bands at 223 k-points, spin-polarised): 4.7 min on 16 vCPUs (Intel Xeon).", "Together these used 5.0 vCPU-hours."]}}